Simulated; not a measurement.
{"formula": "CaNi5Al7", "space_group": "Imm2", "property": "electric field gradients and quadrupole couplings", "method": {"name": "r²SCAN", "program": "our DFT code", "known_error": "In our tests on 74 crystals, 83 quadrupole couplings of various elements lay typically 10% from the measured ones, and within 25% four times in five, though small ones can be far off."}, "notes": ["The gradients are for atoms at rest. Vzz is the tensor's principal value of largest size. A coupling is the size of eQVzz/h, for the isotope's tabulated quadrupole moment Q (Stone, IAEA, INDC(NDS)-0833, 2021). A site's number counts its element's sites in the structure's order."], "caution": "Some of these results are doubtful; see the notes after them.", "structure": {"cell": {"a": 4.963, "b": 8.595, "c": 8.432}, "sites": [["Ca", "2a", 0, 0, 0], ["Ni", "2b", 0, 0.5, 0.273], ["Ni", "8e", 0.2473, 0.2585, 0.7529], ["Al", "2a", 0, 0, 0.3495], ["Al", "2a", 0, 0, 0.6649], ["Al", "2b", 0, 0.5, 0.7319], ["Al", "4d", 0, 0.2911, 0.493], ["Al", "4d", 0, 0.3452, 0.0203]], "relaxed_in": "r²SCAN", "starting_structure": "a calculated one from the Alexandria database"}, "values": {"sites": {"Ca": {"Vzz_1e21_V_per_m2": -0.53, "asymmetry": 0.94, "isotope": "43Ca", "quadrupole_coupling_size_MHz": 0.521, "highest_NQR_line_MHz": 0.101}, "Ni1": {"Vzz_1e21_V_per_m2": -3.17, "asymmetry": 0.93, "isotope": "61Ni", "quadrupole_coupling_size_MHz": 12.4, "highest_NQR_line_MHz": 7.04}, "Ni2": {"Vzz_1e21_V_per_m2": 2.08, "asymmetry": 0.58, "isotope": "61Ni", "quadrupole_coupling_size_MHz": 8.16, "highest_NQR_line_MHz": 4.31}, "Al1": {"Vzz_1e21_V_per_m2": 1.77, "asymmetry": 0.5, "Vzz_axis": "along a", "isotope": "27Al", "quadrupole_coupling_size_MHz": 6.26, "highest_NQR_line_MHz": 1.8}, "Al2": {"Vzz_1e21_V_per_m2": 0.46, "asymmetry": 0.12, "Vzz_axis": "along a", "isotope": "27Al", "quadrupole_coupling_size_MHz": 1.62, "highest_NQR_line_MHz": 0.485}, "Al3": {"Vzz_1e21_V_per_m2": 3.1, "asymmetry": 0.73, "Vzz_axis": "along c", "isotope": "27Al", "quadrupole_coupling_size_MHz": 11.0, "highest_NQR_line_MHz": 3.05}, "Al4": {"Vzz_1e21_V_per_m2": -2.42, "asymmetry": 0.94, "Vzz_axis": "along c", "isotope": "27Al", "quadrupole_coupling_size_MHz": 8.59, "highest_NQR_line_MHz": 2.29}, "Al5": {"Vzz_1e21_V_per_m2": 1.91, "asymmetry": 0.84, "Vzz_axis": "along a", "isotope": "27Al", "quadrupole_coupling_size_MHz": 6.77, "highest_NQR_line_MHz": 1.84}}}, "ground_state": {"method": "r²SCAN", "program": "our DFT code", "energy_above_hull_meV_per_atom": 81, "magnetic_order": "none"}, "notes_on_the_results": {"notes": ["By Löwdin's projections, Al3's p orbital along the axis of Vzz holds 0.70 electrons, and the two across it 0.87 each on average; Al4's p orbital along the axis of Vzz holds 0.90 electrons, and the two across it 0.76 each on average; Al5's p orbital along the axis of Vzz holds 0.68 electrons, and the two across it 0.83 each on average. These counts move charge from anions to cations, so they compare only between sites with like neighbours, and to about 0.03 electron. In our tests an imbalance of under 0.2 electron followed the gradient poorly.", "The gradient at Ni1 and Ni2 is less sure than the known error says. In our repeats of gradients over 0.3 × 10²¹ V/m² that passed our other checks, our DFT code's and VASP's sizes differed by over a quarter at 17 of 48 sites of Ni and 12 of 44 of Ir, against 4% of all others.", "At Ca, Ni1 and Ni2, a coarser mesh of k-points may change the gradient by up to a quarter, or by 0.04 × 10²¹ V/m² where it is small.", "Where the asymmetry is near 1, Vzz's sign and axis say little."]}, "run_times": {"this_property": ["Our DFT code, r²SCAN single point with electric field gradients, 2 runs (13 atoms): 9 s (500 k-points) and 16 s (1,215 k-points) on 16 vCPUs (AMD EPYC).", "Our DFT code, r²SCAN single point (13 atoms, 500 k-points): 10 s on 16 vCPUs (AMD EPYC).", "Together these used 9.3 vCPU-minutes."]}}